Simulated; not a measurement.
{"what": "The least recoil energy that knocks Ti off a surface, as in sputtering and in the ion step of plasma atomic layer etching", "surface": "bare TiN(100)", "kick": "It's given to the Ti atom, along the outward normal.", "series": "Other records change the material, its ending, the modifier, its coverage, the kicked atoms or the angle.", "method": "Born–Oppenheimer molecular dynamics in plane-wave PAW DFT, with r²SCAN in VASP, a cutoff of 400 eV and no dipole correction. It has a shifted 2×2 mesh, Gaussian smearing of 0.2 eV, whose free energy it follows, and the PAW files N and Ti_pv.", "search": "The kicked atoms are given one common velocity, and the rest start still, at 0 K. Velocity Verlet moves them on VASP's forces, with no thermostat and a time step that keeps each move under about 0.1 Å. As bonds stretch, the electrons are solved again from spin-polarised starts, and a lower state is taken. A trial near the threshold then goes back to about where that state became the lower. The energy that it still gains is added to the outward motion of the kicked atoms and their ligands. A trial ends once the leading atom has turned back, or has come clear, with whatever it carries, by 2.5 Å more than the covalent radii's sum and at least 4 Å, or by 0.8 Å less once it's over the whole slab and pulled by under 0.2 eV/Å. One that does neither in 1.6 ps or 700 steps, or that nears the slab's next image, counts as not leaving. One that is clear counts as leaving if it has energy to spare. That is its kinetic energy along the normal, less the binding that remains and the numerical drift of the total energy, of which a hot molecule, or one with atoms that weren't kicked, is charged only its rise's share. The binding comes from the slab and the fragment calculated apart, each neutral and as it stands. Kicks are tried until one that takes it off and one that doesn't lie within 6%. That assumes that a stronger kick never does less, which can fail where the atom runs into others or can take them with it. Where that seemed likely, a weaker kick was tried too.", "limits": "This is one site and one direction, and counts only the first flight. What leaves is taken to be neutral, and the electrons stay in their lowest state that was found. Their total spin is free to change, which a real flight may be too quick for, and would then cost more. There are no vibrations, which would spread the threshold, and no spin–orbit coupling, which would lower it for a heavy open-shell atom. It isn't the ion energy at which sputtering begins, since an ion passes on only part of its energy, and that has to be turned outwards.", "check_against_measurements": "Three thresholds in r²SCAN were checked against electron-beam damage. A threshold's largest part is the energy to free an atom, which was checked by 24 elements' cohesive energies, without zero-point or spin–orbit terms. In r²SCAN those are a mean of 0.36 eV (6%) off, and the differences between elements 0.51 eV (25%), of which 94% have the right sign. The three thresholds meet the marks that were set beforehand, and those differences miss theirs, of 20%. Neither check has a surface of this sort, so it's unchecked.", "slab": "Ti₃₂N₃₂, over 71 Å². The slab was cut from the bulk crystal, with 4 atomic layers. The lowest 2 are held at the bulk's places. Its lattice is r²SCAN+rVV10's, from our DFT code. Its free atoms were relaxed in r²SCAN in VASP, to a largest force of 0.04 eV/Å.", "threshold_in_r²SCAN": {"eV": 9.03, "between_eV": [8.95, 9.442], "found": "where the spare energy vanishes, by interpolation", "the_Ti_leaves_just_above_it_as": "Ti", "ratio_to_the_frozen_removal_energy": 0.97}, "the_kicked_atoms": {"about": "In r²SCAN, before the kick. Bonds are judged by distance, up to 1.25 times the covalent radii's sum, but none is counted between a compound's cations, and only one for an H on a non-metal. Bader's charges scatter by about 0.1 e between like atoms.", "kicked_mass_Da": 47.9, "depth_of_the_Ti_under_the_highest_atom_Å": 0.16, "bonds_to_the_rest_Å": {"Ti–N": [2.05, 2.12, 2.12, 2.12, 2.12]}, "Bader_charges_e": {"the_kicked_Ti": 1.77, "mean_of_the_atoms_that_hold_it": {"N": -1.75}}}, "frozen_removal_energy": {"about": "The energy to take the kicked atoms far away with every atom frozen, theirs and the slab's, as single points on the r²SCAN structure. The slab and the free atoms are each neutral, and each the lowest that a few starting spins led to. The other methods start from r²SCAN's electronic states, and only rVV10 has long-range dispersion. Nothing relaxes, so it's more than a desorption energy.", "eV": {"r²SCAN": 9.31, "r²SCAN+rVV10": 9.62, "PBEsol": 10.83, "RPBE": 8.89}, "the_methods": "agree that it costs energy", "spread_eV": 1.93, "spread_%_of_r²SCAN's": 20.7, "moments_in_r²SCAN_μB": {"free Ti": 4, "the slab that is left": 0.0}, "note": "That is r²SCAN's lowest state of the free atom, but the real one's has 2 unpaired electrons, by ASE's table."}, "trials_in_r²SCAN": [{"kick_eV": 8.95, "outcome": "Ti comes clear, but would fall back", "after_fs": 206, "steps_calculated": 106, "highest_rise_Å": 3.94, "kinetic_energy_along_the_normal_eV": 0.03, "binding_that_remains_eV": 0.25, "spare_eV": -0.07, "gained_by_changes_of_spin_state_eV": 0.1, "drift_of_the_total_energy_%_of_the_kick": -1.7}, {"kick_eV": 9.442, "outcome": "Ti leaves", "after_fs": 156, "steps_calculated": 73, "highest_rise_Å": 4.35, "kinetic_energy_along_the_normal_eV": 0.53, "binding_that_remains_eV": 0.17, "spare_eV": 0.37, "gained_by_changes_of_spin_state_eV": 0.19, "drift_of_the_total_energy_%_of_the_kick": -0.2}, {"kick_eV": 13.34, "outcome": "Ti leaves", "after_fs": 85, "steps_calculated": 49, "highest_rise_Å": 4.38, "kinetic_energy_along_the_normal_eV": 4.25, "binding_that_remains_eV": 0.15, "spare_eV": 4.13, "gained_by_changes_of_spin_state_eV": 0.42, "drift_of_the_total_energy_%_of_the_kick": -0.2}], "least_energy_of_a_particle_that_could_give_the_kick": {"about": "By the kinematics of one elastic head-on collision, from the r²SCAN threshold. They hold only for one direct hit from behind the atom, as by an electron that has crossed a thin foil, and aren't thresholds for a plasma's ions.", "an_ion_eV": {"He": 31.7, "Ne": 10.8, "Ar": 9.1, "Kr": 9.75, "Xe": 11.5}, "an_electron_keV": 169.0}, "tests_of_the_method": {"The frozen removal energy in r²SCAN on a shifted 4×4 mesh": {"eV": 9.36, "difference_eV": 0.05, "difference_%": 0.5}}, "structure": {"about": "In Å, with atoms counted from 0.", "cell": [[8.449, 0.0, 0.0], [0.0, 8.449, 0.0], [0.0, 0.0, 20.4]], "symbols": ["Ti", "Ti", "Ti", "Ti", "Ti", "Ti", "Ti", "Ti", "N", "N", "N", "N", "N", "N", "N", "N", "Ti", "Ti", "Ti", "Ti", "Ti", "Ti", "Ti", "Ti", "N", "N", "N", "N", "N", "N", "N", "N", "Ti", "Ti", "Ti", "Ti", "Ti", "Ti", "Ti", "Ti", "N", "N", "N", "N", "N", "N", "N", "N", "Ti", "Ti", "Ti", "Ti", "Ti", "Ti", "Ti", "Ti", "N", "N", "N", "N", "N", "N", "N", "N"], "positions": [[2.112, 4.224, 2.0], [4.224, 6.336, 2.0], [2.112, 0.0, 2.0], [4.224, 2.112, 2.0], [6.336, 4.224, 2.0], [0.0, 6.336, 2.0], [6.336, 0.0, 2.0], [0.0, 2.112, 2.0], [4.224, 4.224, 2.0], [6.336, 6.336, 2.0], [4.224, 0.0, 2.0], [6.336, 2.112, 2.0], [0.0, 4.224, 2.0], [2.112, 6.336, 2.0], [0.0, 0.0, 2.0], [2.112, 2.112, 2.0], [4.224, 4.224, 4.112], [6.336, 6.336, 4.112], [4.224, 0.0, 4.112], [6.336, 2.112, 4.112], [0.0, 4.224, 4.112], [2.112, 6.336, 4.112], [0.0, 0.0, 4.112], [2.112, 2.112, 4.112], [6.336, 4.224, 4.112], [0.0, 6.336, 4.112], [6.336, 0.0, 4.112], [0.0, 2.112, 4.112], [2.112, 4.224, 4.112], [4.224, 6.336, 4.112], [2.112, 0.0, 4.112], [4.224, 2.112, 4.112], [6.336, 4.224, 6.294], [0.001, 6.335, 6.293], [6.335, 0.001, 6.293], [0.001, 2.114, 6.293], [2.113, 4.223, 6.294], [4.224, 6.335, 6.293], [2.113, 0.0, 6.294], [4.223, 2.114, 6.294], [0.0, 4.224, 6.264], [2.112, 6.336, 6.264], [0.0, 0.0, 6.264], [2.112, 2.112, 6.264], [4.225, 4.224, 6.264], [6.337, 6.337, 6.263], [4.224, 0.0, 6.264], [6.337, 2.112, 6.264], [-0.001, 4.224, 8.309], [2.111, 6.338, 8.309], [-0.002, 0.0, 8.309], [2.112, 2.11, 8.309], [4.226, 4.225, 8.31], [6.338, 6.338, 8.309], [4.226, -0.001, 8.309], [6.337, 2.111, 8.309], [2.112, 4.224, 8.466], [4.224, 6.336, 8.466], [2.112, 0.0, 8.468], [4.224, 2.112, 8.466], [6.336, 4.224, 8.469], [0.0, 6.336, 8.468], [6.336, 0.0, 8.469], [0.0, 2.112, 8.466]], "held_atoms": [0, 1, 2, 3, 4, 5, 6, 7, 8, 9, 10, 11, 12, 13, 14, 15, 16, 17, 18, 19, 20, 21, 22, 23, 24, 25, 26, 27, 28, 29, 30, 31], "kicked_atoms": [48], "direction_of_the_kick": [0, 0, 1], "moves_of_over_0.2_Å_by_the_end_of_the_trial_at_9.442_eV": {"Ti 48": [-0.02, 0.0, 4.35]}}, "run_times": ["r²SCAN relaxation in VASP (64 atoms): 1,951 s on 32 vCPUs (AMD EPYC).", "single point in VASP (r²SCAN), 7 runs (63 to 64 atoms): 311 to 702 s each on 32 vCPUs (AMD EPYC, Intel Xeon).", "single points of a free atom or molecule in VASP, in several spin states (r²SCAN) (1 atoms): 1,972 s on 16 vCPUs (AMD EPYC).", "a leg of a r²SCAN trajectory in VASP, 9 runs (64 atoms): 2,937 to 7,504 s each on 32 vCPUs (AMD EPYC, Intel Xeon).", "single points in VASP (r²SCAN, r²SCAN+rVV10, PBEsol, RPBE), 2 runs (63 to 64 atoms): 203 to 573 s each on 32 vCPUs (AMD EPYC).", "single points of a free atom or molecule in VASP, in several spin states (r²SCAN, r²SCAN+rVV10, PBEsol, RPBE) (1 atoms): 1,097 s on 16 vCPUs (AMD EPYC).", "r²SCAN single point in VASP, with Bader's charges by critic2 (64 atoms): 457 s on 32 vCPUs (AMD EPYC)."]}